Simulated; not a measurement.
{"formula": "CuNiCoS4", "space_group": "Imma", "property": "Bader charges", "method": {"name": "r²SCAN, with Bader's analysis of the density", "program": "our DFT code", "known_error": "In our tests on over 100 crystals, our DFT code's and VASP's mean charges of an element differed by 0.01 e in the median, and by about 0.3 e at most, in perchlorates, where our DFT code's match a calculation with all the electrons."}, "notes": ["A Bader charge is not an oxidation state: in a salt it's usually smaller, and in an alloy it also counts how the atoms share the space.", "Our own script averages the atoms' charges, and gives any maximum of the density on a bond between two like atoms of a non-metal or metalloid to those atoms.", "Electrons between the atoms, as in an electride, count as an atom's unless the density has a maximum there."], "values": {"mean_charges_e": {"Cu": 0.6, "Ni": 0.75, "Co": 0.81, "S": -0.54}, "mean_basin_volumes_Å3": {"Cu": 13.3, "Ni": 9.2, "Co": 8.9, "S": 18.8}}, "structure": {"cell": {"a": 6.672, "b": 6.748, "c": 9.457}, "sites": [["Cu", "4e", 0, 0.25, 0.6277], ["Ni", "4a", 0, 0, 0], ["Co", "4c", 0.25, 0.25, 0.25], ["S", "8h", 0, 0.0269, 0.2396], ["S", "8i", 0.2273, 0.25, 0.0131]], "relaxed_in": "r²SCAN", "starting_structure": "a calculated one from the Materials Project"}, "ground_state": {"method": "r²SCAN", "program": "our DFT code", "energy_above_hull_meV_per_atom": 0, "magnetic_order": "none"}, "run_times": {"this_property": ["Our DFT code, r²SCAN single point with Bader charges (14 atoms, 432 k-points): 13 s on 16 vCPUs (AMD EPYC)."]}}